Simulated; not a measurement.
{"material": "amorphous SiO₂/largely crystalline HfO₂ with an oxide layer of 75% Sn and 25% W", "family": "dipole layers between amorphous silica and largely crystalline hafnia", "design": {"dopant": "Sn", "codopant": "W", "share": 25}, "added_cations_1e14_per_cm2": {"Sn": 5.44, "W": 1.81}, "method": "Learned potentials made this structure. NEP89 quenched the two films, and PET-MAD relaxed them, and then, with every mass set to 25 u, melted the middle of the stack at 5000 K, held it at 3200 K for 4.5 ps, cooled it to 1400 K in 9 ps and then to 100 K, and relaxed it. r²SCAN at 500 eV (PAW, Γ point, dipole correction) then relaxed it for up to 12 steps, towards 0.12 eV/Å. Atoms tagged 0 stayed where the potentials put them, and those tagged 2 moved as one body. The undoped stacks' and crystalline oxides' values were calculated beforehand in the DFT code, with the same PAW files. A threshold shift is the vacuum step of a blank, which is the same stack with a layer of HfO₂, less this stack's.", "check_against_measurements": "This method missed its check: for six elements, differences between mean shifts were 0.32 V off, where 0.25 was allowed and predicting no change gives 0.44. That supports a large change's direction, and not its size. The other quantities are unchecked. No measured shift was compared for Sn. No measured shift was compared for W.", "limits": "There is no silicon channel, gate metal or fixed charge, and the layer was put at the interface by hand. The potentials have no explicit long-range electrostatics. PET-MAD's energies favour large dipoles more than r²SCAN's do, so it probably exaggerates differences between layers. The slab's free faces can set its gap. The melt's height is fixed by an assumed volume for each oxide, which the added thickness mostly repeats.", "note": "This is one small glass. Its step scatters from glass to glass by 0.6 to 1.2 V, depending on the layer, so only the mean of many is a prediction. A state's shares are as the DFT code divides it among the atoms, and another division would give other shares.", "zero_of_the_shifts": "The blank only adds HfO₂ to HfO₂, which should shift nothing, yet its vacuum step lies 0.26 ± 0.05 V from that of the stack with no layer, for an unknown cause. So the zero of these shifts is unsure by about that much, and those from the blank were mostly more negative than the measured ones. This layer's mean shift is negative from the blank and positive from the stack with no layer, so the calculation doesn't show which way it moves a threshold.", "threshold_shift_of_all_cells_V": {"mean": -0.111, "standard_error": 0.076, "cells": 116, "mean_from_the_stack_with_no_layer": 0.153}, "left_out_of_the_mean_because": "the gap was under 0.2 eV", "r2SCAN": {"vacuum_step_hafnia_less_silica_eV": -3.276, "slab_gap_eV": 0.029, "highest_filled_state_shares": {"O": 0.96, "Si": 0.04, "Hf": 0.0, "Sn": 0.0, "W": 0.0}, "lowest_empty_state_shares": {"O": 0.55, "Si": 0.01, "Hf": 0.04, "Sn": 0.31, "W": 0.09}, "threshold_shift_V": 2.529, "largest_force_left_eV_per_angstrom": 0.119, "dopants": {"Sn": {"effective_coordination_number": 4.79, "oxygen_bond_angstrom": 2.023, "share_of_its_oxygens_on_Si": 0.15, "share_of_its_oxygens_on_Hf": 0.58}, "W": {"effective_coordination_number": 4.06, "oxygen_bond_angstrom": 1.809, "share_of_its_oxygens_on_Si": 0.11, "share_of_its_oxygens_on_Hf": 0.22}}, "Si_O_Si_bridges": 45, "oxygens_on_one_Si": 6, "O_O_bonds": 0}, "structure_from_the_learned_potentials": {"cell_angstrom": [10.5, 10.5, 30.0], "elements": "O Si Si O Si Si O O O O O O O O Si Si O Si O O Si O Si O O O O O O O O O Si Si Si Si O Si O O O O O O O O O Si Si Si O O Si O Si Si Si O O Si O Si O O O O O O O O Si O O O O Hf O Hf Hf O O Hf O O Hf O O O O O O O O O Hf O O O O Hf Hf O Hf Hf Hf O O Hf O Hf O O Hf Hf Hf O Hf O Hf Hf O Hf O O O O O O O O O O O O Hf O O Hf O O Hf Hf O O O O O O O O O Sn Sn W O Sn O Sn O O W O O O O O O Sn O Sn", "tags": "00111101010010011110101010000111100000111001111110000100010111100000100121211221211121122222111212121221122221222221121211111112212111122221121211111111111111111111111111", "positions_angstrom": [[3.792, 8.636, 7.85], [7.759, 6.128, 6.118], [10.456, 10.484, 11.526], [5.995, 9.05, 12.384], [0.309, 8.56, 9.217], [2.401, 9.244, 11.056], [2.529, 9.743, 5.921], [4.086, 5.011, 10.0], [0.84, 8.974, 7.725], [9.763, 7.32, 9.227], [9.82, 1.981, 8.253], [0.315, 0.647, 6.233], [1.664, 8.194, 10.064], [5.934, 2.507, 5.827], [5.158, 8.145, 8.592], [5.968, 0.176, 12.186], [1.339, 9.866, 12.092], [3.159, 1.215, 9.257], [4.773, 7.945, 16.931], [5.305, 6.587, 8.209], [9.804, 2.648, 12.544], [7.894, 6.068, 7.728], [5.346, 4.972, 12.704], [7.062, 10.428, 5.781], [6.576, 3.068, 9.863], [6.581, 5.103, 5.669], [7.075, 1.338, 7.979], [5.059, 8.904, 5.544], [7.426, 7.683, 5.708], [5.248, 8.249, 10.156], [3.444, 8.435, 11.954], [6.061, 0.686, 10.659], [7.603, 3.947, 10.776], [0.003, 4.905, 6.256], [1.467, 10.311, 7.006], [2.9, 5.617, 6.05], [6.392, 8.9, 7.849], [5.436, 4.038, 6.135], [4.242, 3.852, 12.209], [5.03, 6.502, 12.239], [4.582, 0.46, 13.137], [0.161, 3.307, 6.103], [8.515, 2.015, 5.93], [6.751, 4.672, 11.964], [8.637, 10.142, 15.153], [0.569, 7.308, 13.214], [2.927, 2.59, 10.134], [8.571, 0.407, 13.705], [6.108, 1.625, 9.248], [7.073, 1.446, 6.361], [10.377, 5.223, 7.855], [4.625, 1.343, 8.559], [3.629, 8.592, 6.215], [8.541, 5.016, 9.965], [6.535, 8.962, 6.21], [9.963, 1.967, 6.633], [4.356, 5.309, 8.474], [1.915, 4.76, 11.368], [9.2, 5.596, 5.535], [3.254, 3.971, 10.92], [3.145, 10.462, 10.294], [4.963, 7.986, 11.703], [10.186, 9.848, 10.05], [1.372, 5.433, 5.582], [4.016, 4.548, 5.463], [2.956, 5.472, 7.676], [5.168, 4.098, 7.75], [2.117, 0.875, 8.08], [8.108, 9.254, 17.555], [3.246, 7.139, 5.643], [9.157, 5.873, 8.708], [8.562, 2.944, 11.578], [4.292, 7.44, 24.537], [1.94, 4.274, 18.438], [0.794, 10.254, 24.492], [5.914, 0.1, 20.516], [4.216, 4.362, 20.82], [0.794, 3.634, 23.002], [4.294, 8.886, 23.015], [9.354, 4.378, 18.68], [6.046, 5.049, 22.52], [2.41, 5.159, 20.37], [7.747, 6.405, 20.611], [2.542, 9.356, 18.624], [4.293, 3.633, 23.004], [2.502, 3.163, 15.827], [7.509, 1.205, 20.243], [6.046, 10.299, 22.53], [0.793, 4.999, 24.477], [7.791, 10.253, 24.491], [7.796, 5.0, 24.477], [2.544, 5.048, 22.521], [7.897, 3.88, 20.874], [0.791, 9.142, 20.875], [2.676, 0.17, 20.43], [7.791, 2.196, 24.533], [3.672, 5.528, 16.695], [7.791, 7.44, 24.535], [5.954, 9.351, 18.968], [6.043, 6.296, 24.107], [7.465, 7.863, 19.142], [4.292, 2.194, 24.535], [0.794, 8.887, 23.017], [0.837, 2.542, 19.083], [9.524, 5.988, 17.254], [2.544, 2.519, 22.72], [9.544, 7.773, 22.725], [7.794, 8.887, 23.016], [9.542, 10.299, 22.535], [6.097, 5.063, 20.37], [6.043, 7.772, 22.724], [2.543, 10.3, 22.532], [9.543, 6.294, 24.107], [9.542, 1.052, 24.116], [2.543, 6.295, 24.107], [9.542, 1.672, 19.09], [9.466, 5.412, 20.477], [0.794, 2.196, 24.531], [9.641, 0.051, 20.404], [6.043, 1.048, 24.114], [0.755, 6.404, 20.642], [0.945, 7.919, 19.212], [2.805, 6.867, 19.382], [4.334, 1.236, 20.536], [0.796, 3.846, 20.752], [0.922, 6.993, 17.236], [7.826, 1.837, 17.226], [9.542, 2.52, 22.721], [4.298, 10.252, 24.489], [6.256, 3.94, 18.79], [4.294, 4.999, 24.477], [4.152, 9.13, 20.838], [6.55, 7.277, 14.692], [0.895, 1.213, 20.682], [4.305, 8.132, 18.803], [9.544, 5.048, 22.519], [6.042, 2.52, 22.72], [7.792, 3.635, 23.002], [2.544, 7.774, 22.725], [6.032, 9.896, 15.4], [9.166, 0.478, 17.077], [2.543, 1.05, 24.114], [7.997, 9.164, 20.742], [0.794, 7.44, 24.536], [10.364, 9.792, 18.606], [9.403, 7.25, 15.573], [9.269, 10.023, 12.543], [7.098, 0.771, 13.153], [3.518, 0.396, 15.94], [2.433, 1.396, 18.667], [0.439, 1.512, 16.988], [4.869, 6.58, 15.468], [7.662, 8.307, 15.87], [4.451, 9.978, 14.724], [0.204, 4.63, 16.297], [1.153, 5.463, 12.992], [0.179, 1.596, 11.646], [0.844, 7.651, 15.184], [1.069, 9.501, 15.74], [9.535, 7.093, 19.014], [2.06, 4.638, 16.528], [5.64, 6.795, 19.446], [5.169, 4.981, 14.309], [10.447, 3.977, 13.16], [3.808, 8.319, 14.55], [7.598, 6.699, 17.361], [9.34, 1.813, 13.881], [7.819, 2.802, 18.986], [1.99, 5.852, 14.835], [1.891, 0.163, 17.132]]}, "structure_after_r2SCAN": {"cell_angstrom": [10.5, 10.5, 30.0], "elements": "O Si Si O Si Si O O O O O O O O Si Si O Si O O Si O Si O O O O O O O O O Si Si Si Si O Si O O O O O O O O O Si Si Si O O Si O Si Si Si O O Si O Si O O O O O O O O Si O O O O Hf O Hf Hf O O Hf O O Hf O O O O O O O O O Hf O O O O Hf Hf O Hf Hf Hf O O Hf O Hf O O Hf Hf Hf O Hf O Hf Hf O Hf O O O O O O O O O O O O Hf O O Hf O O Hf Hf O O O O O O O O O Sn Sn W O Sn O Sn O O W O O O O O O Sn O Sn", "tags": "00111101010010011110101010000111100000111001111110000100010111100000100121211221211121122222111212121221122221222221121211111112212111122221121211111111111111111111111111", "positions_angstrom": [[3.792, 8.636, 7.85], [7.759, 6.128, 6.118], [10.471, 10.485, 11.47], [5.943, 9.007, 12.427], [0.311, 8.545, 9.198], [2.391, 9.217, 11.033], [2.529, 9.743, 5.921], [4.092, 4.996, 9.998], [0.84, 8.974, 7.725], [9.748, 7.32, 9.233], [9.82, 1.981, 8.253], [0.315, 0.647, 6.233], [1.655, 8.159, 10.055], [5.934, 2.507, 5.827], [5.158, 8.145, 8.592], [5.971, 0.138, 12.126], [1.342, 9.862, 12.07], [3.163, 1.184, 9.246], [4.942, 7.82, 16.85], [5.305, 6.587, 8.209], [9.8, 2.617, 12.521], [7.894, 6.068, 7.728], [5.35, 4.917, 12.654], [7.062, 10.428, 5.781], [6.553, 3.044, 9.876], [6.581, 5.103, 5.669], [7.075, 1.338, 7.979], [5.059, 8.904, 5.544], [7.426, 7.683, 5.708], [5.27, 8.237, 10.161], [3.428, 8.406, 11.941], [6.094, 0.623, 10.607], [7.612, 3.919, 10.747], [0.003, 4.905, 6.256], [1.467, 10.311, 7.006], [2.9, 5.617, 6.05], [6.392, 8.9, 7.849], [5.436, 4.038, 6.135], [4.236, 3.808, 12.18], [4.993, 6.461, 12.247], [4.576, 0.456, 13.023], [0.161, 3.307, 6.103], [8.515, 2.015, 5.93], [6.754, 4.665, 11.917], [8.678, 10.01, 15.03], [0.644, 7.275, 13.128], [2.934, 2.546, 10.128], [8.577, 0.351, 13.626], [6.109, 1.61, 9.23], [7.073, 1.446, 6.361], [10.377, 5.223, 7.855], [4.625, 1.343, 8.559], [3.629, 8.592, 6.215], [8.551, 4.994, 9.956], [6.535, 8.962, 6.21], [9.963, 1.967, 6.633], [4.356, 5.309, 8.474], [1.9, 4.692, 11.307], [9.2, 5.596, 5.535], [3.258, 3.931, 10.884], [3.161, 10.419, 10.272], [4.94, 7.939, 11.688], [10.216, 9.852, 10.003], [1.372, 5.433, 5.582], [4.016, 4.548, 5.463], [2.956, 5.472, 7.676], [5.168, 4.098, 7.75], [2.117, 0.875, 8.08], [8.222, 9.094, 17.43], [3.246, 7.139, 5.643], [9.157, 5.873, 8.708], [8.546, 2.912, 11.574], [4.408, 7.295, 24.407], [2.045, 4.148, 18.329], [0.911, 10.109, 24.362], [6.036, -0.058, 20.389], [4.329, 4.21, 20.689], [0.91, 3.49, 22.872], [4.411, 8.741, 22.885], [9.474, 4.226, 18.552], [6.163, 4.904, 22.391], [2.516, 5.021, 20.236], [7.847, 6.241, 20.479], [2.644, 9.234, 18.494], [4.41, 3.489, 22.874], [2.638, 3.044, 15.731], [7.61, 1.062, 20.104], [6.162, 10.154, 22.401], [0.91, 4.855, 24.347], [7.908, 10.109, 24.362], [7.912, 4.856, 24.347], [2.661, 4.903, 22.391], [8.011, 3.719, 20.744], [0.918, 9.004, 20.764], [2.788, 0.029, 20.309], [7.908, 2.051, 24.403], [3.73, 5.465, 16.619], [7.908, 7.296, 24.406], [6.065, 9.194, 18.851], [6.159, 6.151, 23.977], [7.565, 7.708, 19.016], [4.408, 2.049, 24.405], [0.91, 8.743, 22.888], [0.952, 2.408, 18.966], [9.634, 5.874, 17.12], [2.661, 2.374, 22.59], [9.66, 7.628, 22.596], [7.91, 8.742, 22.886], [9.659, 10.155, 22.406], [6.203, 4.902, 20.227], [6.159, 7.628, 22.594], [2.66, 10.156, 22.403], [9.659, 6.15, 23.977], [9.658, 0.908, 23.986], [2.66, 6.151, 23.977], [9.657, 1.555, 19.021], [9.576, 5.26, 20.344], [0.91, 2.051, 24.402], [9.734, -0.068, 20.293], [6.16, 0.904, 23.984], [0.858, 6.257, 20.519], [1.038, 7.782, 19.101], [2.906, 6.737, 19.285], [4.456, 1.074, 20.441], [0.906, 3.711, 20.647], [1.018, 6.878, 17.138], [7.987, 1.624, 17.103], [9.659, 2.376, 22.592], [4.414, 10.107, 24.359], [6.397, 3.796, 18.638], [4.411, 4.855, 24.348], [4.268, 8.976, 20.716], [6.634, 7.144, 14.587], [1.021, 1.071, 20.561], [4.405, 7.983, 18.698], [9.661, 4.903, 22.39], [6.158, 2.376, 22.591], [7.909, 3.49, 22.873], [2.661, 7.629, 22.595], [6.076, 9.76, 15.271], [9.344, 0.28, 16.93], [2.66, 0.906, 23.985], [8.088, 9.022, 20.637], [0.91, 7.295, 24.406], [10.42, 9.646, 18.54], [9.51, 7.141, 15.46], [9.258, 10.0, 12.439], [7.096, 0.721, 13.109], [3.589, 0.297, 15.767], [2.592, 1.293, 18.575], [0.565, 1.443, 16.966], [4.921, 6.501, 15.366], [7.756, 8.165, 15.744], [4.52, 9.873, 14.554], [0.308, 4.49, 16.195], [1.152, 5.414, 12.916], [0.191, 1.589, 11.626], [0.965, 7.626, 15.091], [0.945, 9.49, 15.789], [9.636, 6.943, 18.903], [2.158, 4.524, 16.4], [5.736, 6.634, 19.327], [5.222, 4.891, 14.265], [10.435, 3.942, 13.155], [3.815, 8.207, 14.516], [7.7, 6.55, 17.249], [9.342, 1.751, 13.85], [7.945, 2.644, 18.822], [2.075, 5.722, 14.724], [2.044, 0.108, 17.018]]}, "run_times": ["melt and quench of 2 cells with the learned potential PET-MAD, 64 runs (170 atoms): 2,104 to 5,144 s each on 4 vCPUs (AMD EPYC, Intel Xeon).", "r²SCAN relaxation, 128 runs (170 atoms): 124 to 938 s each on 16 vCPUs (AMD EPYC, Intel Xeon).", "HSE06 single point, 3 runs (170 atoms): 432 to 1,078 s each on 16 vCPUs (AMD EPYC, Intel Xeon)."]}